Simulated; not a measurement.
{"formula": "Sc12Ni6Te", "space_group": "Im-3", "property": "magnetic ground state among collinear orders", "method": {"name": "r²SCAN", "program": "dft", "known_error": "On metals of V to Ni other than oxides and halides in our tests, it told rightly whether a magnet has a net moment or is an antiferromagnet in 82 of 96, made strong magnets' net moments 14% too large on average, and gave moments to 13 of 22 that have no magnetic order. Its competing phases and elements may have used any of our builds. Put on one zero, their energies agreed within 0.13 meV per atom in nine of ten, but about one magnetic run in fifty ended in another state."}, "notes": ["The values leave out spin–orbit coupling."], "structure": {"cell": {"a": 9.037}, "sites": [["Sc", "24g", 0, 0.1899, 0.3035], ["Ni", "12e", 0.1318, 0, 0.5], ["Te", "2a", 0, 0, 0]], "relaxed_in": "r²SCAN", "starting_structure": "a calculated one from the Alexandria database"}, "values": {"magnetic_order": "none", "kind_of_order_is_decided_in_this_method": true, "net_moment_μB_per_formula_unit": 0.0}, "ground_state": {"method": "r²SCAN", "program": "dft", "energy_above_hull_meV_per_atom": 25}, "notes_on_the_results": {"notes": ["No lower state came from starting with parallel or opposed spins."]}}